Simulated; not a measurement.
{"formula": "MgCd7O8", "space_group": "P3m1", "property": "point defect", "of": {"defect": "In on Cd's site", "site": ["Cd", "1b", "1/3", "2/3", 0.4919]}, "method": {"name": "DD-RSH-CAM supercell at one k-point, with the atoms held where r²SCAN left them after a search in PBEsol, and corrected for its size", "program": "VASP 6.6.1, with our DFT code for the band gap and the permittivities, and pydefect 0.10.1 for the correction", "known_error": "Seventeen donors' levels were 0.19 eV from measured ones on average, but the six deeper than 0.1 eV were 0.4 off and the worst 1.7."}, "notes": ["Charges from +1 to −1 were calculated, in a supercell of 96 atoms whose images lie 11.2 Å apart. There, at one mean-value k-point, away from Γ, VASP relaxed twelve defect structures with PBEsol, and then, with r²SCAN, the best at each charge that the defect held. A relaxation stops, often at its first step in the second functional, once it is predicted to gain under 4 meV more in the first or 8 meV in the second, and that gain is counted. One that runs out of steps may have up to 50 meV left. The size correction (after Kumagai and Oba) uses a static permittivity of 9.7 to 11.0 by axis, from our DFT code's perturbation theory with r²SCAN. That functional gives this crystal a direct gap of only 0.51 eV, so the permittivity is a rough one, from a coarse k-mesh that avoids the points of high symmetry. Of three sites it is on the one that is lowest at a charge of +1, by 0.07 and 0.13 eV in PBEsol. Its other charges were started only there, and on another site its levels may differ.", "Only the nearest neighbours are listed, so longer bonds may be left out.", "The remaining notes are on the crystal's structure and ground state.", "The gap of an oxide of Zn, Cd, In or tetravalent Sn in r²SCAN is often half the real one."], "caution": "Some of these results are doubtful; see the notes after them.", "structure": {"cell": {"a": 7.184, "c": 5.597}, "sites": [["Mg", "1a", 0, 0, 0], ["Cd", "1b", "1/3", "2/3", 0.4919], ["Cd", "3d", 0.5026, 0.4974, 0.9916], ["Cd", "3d", 0.8376, 0.1624, 0.498], ["O", "1a", 0, 0, 0.3512], ["O", "1b", "1/3", "2/3", 0.8873], ["O", "3d", 0.5019, 0.4981, 0.3877], ["O", "3d", 0.8464, 0.1536, 0.8947]], "relaxed_in": "r²SCAN", "starting_structure": "a calculated one, made by putting other elements into a structure from the Materials Project or the Crystallography Open Database and relaxing it with the learned potential PET-OMat"}, "values": {"host_band_gap_eV": 2.21, "stable_charges": [1, 0], "transition_levels": [{"charges": "+1/0", "above_valence_band_eV": 2.19, "below_conduction_band_eV": 0.02, "kind": "shallow donor"}]}, "ground_state": {"method": "r²SCAN", "program": "our DFT code", "energy_above_hull_meV_per_atom": 89, "magnetic_order": "none"}, "notes_on_the_results": {"notes": ["Those differ slightly, which adds to the error of any difference between the runs, and can by itself fail a check.", "VASP then ran DD-RSH-CAM on two of the defect's structures and on the perfect cell, with the atoms held. Those are the states that were stable in r²SCAN or might become so, and the hybrid hasn't tested any other charge. The valence-band top is the perfect cell's highest level, moved by r²SCAN's step from its k-point to the true top, and the gap of 2.2 eV is DD-RSH-CAM's by our DFT code. DD-RSH-CAM's share of exact exchange falls from 100% at short range to 18% at long range, which is the inverse of the crystal's electronic permittivity, and is half way between at 0.4 Å.", "As the Fermi level rises through the gap, the defect's charge goes from +1 to 0. (+1/0) is shallow: no deeper state of its electron was found, and a hydrogen-like model with a calculated band mass of 0.15 free-electron masses binds it by roughly 0.02 eV. No negative state was found to be stable in the gap.", "Counting from the valence-band top, the study from r²SCAN's energies, in HSE06's gap of 1.5 eV, has (+1/0) shallow, about 0.02 eV from the conduction-band bottom by a hydrogen-like model.", "At a charge of +1, it has 4 O at 2.07 Å, where Cd had 4 O at 2.18 to 2.21 Å.", "In DD-RSH-CAM some of the charge is in a band at a charge of 0, so that state is left out.", "At a charge of −1 the extra electrons spread widely from each of the search's usual starting structures that settled in PBEsol, whose conduction band lies too low. So four distorted starting structures were relaxed again at a k-point where that band lies 0.93 eV higher. None gave a settled structure with those electrons localised in the gap. A DX centre isn't ruled out.", "These further numbers aren't settled. A state at a charge of 0 isn't counted, since some of the charge is in a band. If it is counted, then by DD-RSH-CAM's own states, at +1 and 0, (+1/0) lies 0.26 eV inside the conduction band. The energy of so spread an electron depends on the cell. At its one k-point, the perfect crystal's lowest empty level lies 0.69 eV above the conduction-band bottom, and the electron gains up to 0.28 eV by exchange with itself.", "A shallow level's depth isn't the hybrid's own, since the model takes its mass and permittivity from the study in r²SCAN. In our tests on nine oxides of Zn, Cd or main-group metals, DD-RSH-CAM's gap was always wider than the measured one, by 0.7 eV on average. So this gap may be too wide, and levels may lie nearer one edge or both than is given."]}, "run_times": {"this_property": ["Our DFT code, r²SCAN DFPT permittivity and Born charges with their ground state (16 atoms, 189 k-points, further k-points of its own for the field's response): 2.4 min on 16 vCPUs (AMD EPYC).", "Our DFT code, RPA@r²SCAN dielectric matrix at one q-point with its ground state (16 atoms, 9 k-points, 1,043 empty bands, 150 eV screening cutoff): 97 s on 16 vCPUs (Intel Xeon).", "Our DFT code, DD-RSH-CAM single point (16 atoms, 80 k-points): 56 s on 16 vCPUs (AMD EPYC).", "Our DFT code, r²SCAN single point (16 atoms, 48 k-points): 10 s on 4 vCPUs (Intel Xeon).", "Our DFT code, HSE06 single point (16 atoms, 80 k-points): 66 s on 16 vCPUs (AMD EPYC).", "Our DFT code, r²SCAN single point with band energies (16 atoms, 96 k-points, bands at 4 k-points): 20 s on 4 vCPUs (AMD EPYC).", "Our DFT code, r²SCAN DFPT permittivity and Born charges with their ground state (16 atoms, 36 k-points): 3.5 min on 16 vCPUs (AMD EPYC).", "Our DFT code, r²SCAN DFPT Γ-point phonons with their ground state (16 atoms, 36 k-points): 27 min on 16 vCPUs (AMD EPYC).", "pydefect, finite-size charge corrections, 12 runs: 2 to 3 s each on 4 vCPUs, summing to 34 s.", "Its runs, timed or not, include those on the perfect crystal, and the semilocal search for the defect's structures."]}}